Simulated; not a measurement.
{"formula": "ScNi2Sn", "space_group": "P6_3/mmc", "property": "optical response and colour of a metal", "method": {"name": "r²SCAN", "program": "dft", "known_error": "In our tests on 21 metals, its reflectance near 633 nm missed the measured one by 4 percentage points in the median, but by 19 to 28 in copper, TiN and AuAl₂, and in an earlier test by 38 in VN."}, "notes": ["The spectrum is that of independent particles, without local fields or spin–orbit coupling. The free electrons' damping isn't calculated, but taken as 0.1 eV. The transitions between bands are smeared by 0.1 eV, and their lifetimes, which would smooth peaks and dips, are left out.", "A reflectance is a flat surface's at normal incidence, and the colour is that of its mirror reflection in daylight. They and ε are means over polarisations. The film is free-standing and has that mean ε, and the sunlight is AM1.5G. The sphere is far smaller than the wavelength, and a value for a range is a mean over photon energy. The dip is the lowest clear local minimum from 390 to 750 nm, and its place is only rough.", "The lowest plasmon is taken as the first energy at which ε₁ rises through zero with an ε₂ under 2, or under 5 if that zero is sharp. The strongest peak of energy loss can lie far higher. Over 8 eV ε₁ often grazes zero, so the plasmon can be many eV wide, and another zero could have counted. Its energy hasn't been tested against measurement."], "caution": "The crystal's structure or ground state is in some doubt; see the notes after the results.", "values": {"unscreened_plasma_energy_of_free_electrons_eV": 4.34, "least_unscreened_plasma_energy_over_polarisations_eV": 2.99, "polarisation_of_plasmon_and_onset": "across c", "lowest_plasmon_eV": 14.34, "interband_onset_eV": null, "reflectance_percent": {"450 nm": 43, "550 nm": 45, "633 nm": 48, "650 nm": 48}, "permittivity_at_633_nm": {"ε1": 0.81, "ε2": 14}, "dip_in_reflectance": {"wavelength_nm": 490, "reflectance_percent": 40}, "interband_ε2": {"0.5 eV": 30, "0.75 eV": 25, "1 eV": 36, "1.25 eV": 25, "1.5 eV": 16, "2 eV": 14, "3 eV": 13, "5 eV": 8.4}, "colour_CIELAB": {"L*": 73, "a*": 4, "b*": 3, "C*": 5}, "sunlight_absorbed_by_an_opaque_piece_percent": 45, "daylight_through_a_10_nm_film_percent": 34, "width_of_hyperbolic_range_eV": 0.0, "absorption_of_a_small_sphere_in_water_um2_per_um3": {"400 to 700 nm": 17, "700 to 1350 nm": 6.7}, "mean_interband_ε2_from_800_to_2500_nm": 26}, "structure": {"cell": {"a": 4.235, "c": 8.125}, "sites": [["Sc", "2c", "1/3", "2/3", 0.25], ["Ni", "4f", "1/3", "2/3", 0.5889], ["Sn", "2a", 0, 0, 0]], "relaxed_in": "r²SCAN", "starting_structure": "a calculated one from the Open Quantum Materials Database"}, "ground_state": {"method": "r²SCAN", "program": "dft", "energy_above_hull_meV_per_atom": 16, "magnetic_order": "none"}, "notes_on_the_results": {"notes": ["The free electrons' plasma energy is 4.34 eV (4.9 across c and 3.0 along c). The plasmon is given for light polarised across c, where the crystal conducts best. That polarisation's ε₁ first rises through zero at 2.29 eV, but with an ε₂ of 12 that is too damped to count as a plasmon. The lowest zero that is sharp, or has little loss, is the plasmon at 14.34 eV.", "Up to 8 eV, the mean ε₂ of the transitions between bands has local peaks of 36 at 1.0 eV, 14 at 3.5 eV and 6.8 at 7.0 eV. For light polarised across c, the ε₂ of the transitions between bands is already over 1 at 0.3 eV, the lowest energy that is looked at, so no onset is given. A clear window, in which it stays under 1 just above the plasmon, is looked for only where the plasmon lies under 5 eV.", "At 633 nm, by axis, ε is −1.4 + 14i across c and 5.3 + 15i along c. Depending on the polarisation, it reflects 50% across c and 44% along c, a contrast of 6 points.", "The absorption of a small sphere of it in water has no strong, clear peak between 0.5 and 5 eV, but rises to 58 μm² per μm³ by 5 eV. The sphere's plasmon needs ε₁ near −3.5 and a small ε₂.", "From 4.48 eV to 5.27 eV, ε₁ is negative for one polarisation and positive for another, and that is the widest of several such stretches. But to count as hyperbolic it has to be larger in size than ε₂ in both, and no such range is 0.05 eV wide. Within that stretch it comes nearest at 4.83 eV, where ε is −2.7 + 10i across c and 1.9 + 7.3i along c.", "The remaining notes are on the crystal's structure and ground state.", "Another structure of this formula, a measured one (COD 1522180) in space group Fm-3m, lies 11 meV per atom below the crystal."]}, "run_times": {"this_property": ["r²SCAN single point with independent-particle optics (8 atoms, 600 k-points, 131 bands, k·p interpolation between the k-points): 75 s on 4 vCPUs (AMD EPYC)."]}}